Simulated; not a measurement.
{"formula": "NbC", "space_group": "Fm-3m", "property": "shifts of the vibrations at Γ with pressure", "method": {"name": "harmonic modes at Γ, from force constants by perturbation theory in r²SCAN, in cells with 2% less and more volume, with the shape and atoms relaxed", "program": "The DFT code, with our own scripts for the modes and their slopes", "known_error": "In our only test on a metal, Sb, the slope was nearly twice the measured one, while in 14 insulators without moments, half of 62 measured slopes, all under 10 cm⁻¹ per GPa, were met within 0.4."}, "notes": ["A Grüneisen parameter is −d ln ν/d ln V, and a slope is that times the frequency over the bulk modulus, both at zero pressure and 0 K.", "In our tests, two codes' Grüneisen parameters differed by up to 0.15 for lines above 170 cm⁻¹, and mostly by up to 0.4 for those from 90 to 150, and none under 90 was compared.", "The k-points can move a metal's low modes far: in our tests a denser mesh raised one by half in one metal, and made a large imaginary one real in another."], "caution": "Some of these results are doubtful; see the notes after them.", "values": {"highest_mode_slope_cm-1_per_GPa": 3.5, "highest_mode_gruneisen_parameter": 2.14, "least_gruneisen_parameter_of_modes_from_50_cm-1": 2.14, "modes": [{"frequency_cm-1": 511, "symmetry": "T1u", "allowed_in": "infrared", "gruneisen_parameter": 2.14, "slope_cm-1_per_GPa": 3.5, "kinetic_energy_and_motion": "C 89%"}], "bulk_modulus_GPa": 311}, "measured": ["Measured: bulk modulus 307 GPa (initial value from lattice parameter compression, shock-based marker pressure scale, high-pressure X-ray diffraction).", "Measured: bulk modulus 311 GPa (NaCl type).", "Measured: bulk modulus 296 GPa."], "structure": {"cell": {"a": 4.482}, "sites": [["Nb", "4a", 0, 0, 0], ["C", "4b", 0.5, 0.5, 0.5]], "relaxed_in": "r²SCAN", "starting_structure": "a measured one from the Crystallography Open Database"}, "ground_state": {"method": "r²SCAN", "program": "dft", "energy_above_hull_meV_per_atom": 5, "magnetic_order": "none"}, "notes_on_the_results": {"notes": ["If it's really a metal, free electrons largely hide the infrared lines.", "A separate calculation of its harmonic spectrum, by frozen waves, found no imaginary mode at its own wavevectors."]}, "run_times": {"this_property": ["r²SCAN relaxation in a fixed cell, 3 runs (2 atoms, 21×21×21 k-mesh, 1 step): 4 to 7 s each on 4 vCPUs (Intel Xeon), summing to 18 s.", "r²SCAN DFPT Γ-point phonons with their ground state, 3 runs (2 atoms, 21×21×21 k-mesh): 9 to 19 s each on 16 vCPUs (AMD EPYC), summing to 47 s.", "Together these used 14 vCPU-minutes."]}}